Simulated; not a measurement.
{"defect": "interstitial H", "place": "6.2 Å into the InAs from interface 1, the upper cation-terminated (001) face of InAs under HfO₂", "stack": "HfO₂ on In-terminated InAs(001)", "series": ["interstitial H in a stack of HfO₂ on In-terminated InAs(001), by its depth at interface 1, the upper cation-terminated (001) face of InAs under HfO₂"], "model": "The clean cell has 227 atoms and is 12.2 × 12.2 Å in the plane. It repeats 16 Å of InAs and 12 Å of amorphous HfO₂, with no vacuum. The cell is a periodic stack of 16 Å of InAs(001), at its own r²SCAN lattice in the plane, and 12 Å of amorphous HfO₂, of about 9.9 g/cm³. The channel's two faces have 35 In–O and 2 In–H bonds. The film has just enough oxygen to close every shell. The learned potentials NEP89 and PET-MAD melted the film and cooled it over about 160 ps, with restraints that kept the faces' chosen bonds, the layers and a small dipole, and kept it from crystallising. It was chosen from several such quenches for a clean gap and a weak field in the channel, in r²SCAN. r²SCAN made and undid 24 defects in it, to let it settle, and relaxed its atoms and its period. A real interface has many local structures, and this is only one model.", "method": "Plane-wave PAW DFT in our DFT code, with waves that fade out about a cutoff of 510 eV and end at 561, the one k-point (¼, ¼, ¼) and 0.01 eV of Gaussian smearing. The meta-GGA r²SCAN and the screened hybrid HSE06 each relaxed all the atoms, at a fixed lattice. The learned potential PET-MAD, which knows no charge, relaxed 68 starts near this site and proposed 30 forms. Rough neutral single points, and then the relaxed states' orbitals, suggested which charges could be stable with the Fermi level between about -0.3 and 1.1 eV on HSE06's scale below. No charge past ±4 was tried, nor past ±2 in a cell that differs from the clean one only by an O atom or an added H. r²SCAN relaxed the likeliest forms, and some that were built by rule, with the charge +1, 0 or −1. In each charge that it held, it also relaxed any new form among the lowest two that another learned potential found from those forms and 32 or more distortions. That search had two rounds, whose starts and forms are counted together, repeats included. The second had more and other distortions, and handed up to twice as many forms to r²SCAN. HSE06 relaxed the lowest of them and further starts, with the charge +1, 0 or −1. Each charge's lowest state was then solved again, in every functional, with a free spin and a search for lower electronic states. A charge counts only if it stays at the defect. Its periodic images are removed by this study's own solution of Komsa and Pasquarello's model, with a Gaussian charge and a fitted dipole between layers of calculated permittivity, lined up at the far atoms. As a check, HSE06 relaxed each state again in a cell of twice the area, without that search. A layer's band edges are calculated apart, in the same functional on a k-mesh, and lined up by the potential at its inner atoms. They are the bulk material's, and lack a thin layer's confinement, though a monolayer's are those of the lone sheet. A crystal's have r²SCAN's shift from spin–orbit coupling, which nothing else has, and a glass's lie in the tails of its bands. No energy has vibrations or temperature.", "known_errors": "Against 10 measured levels of dangling bonds at Si and SiC under SiO₂, HSE06 was 0.58 eV off on average (28% of the gap). That failed our check, as it did no better between like cases than predicting no change. On Si its +1/0 levels were on average 0.31 eV too low (28%), and its 0/−1 levels 0.13 eV too high (12%). On SiC those of a C adatom over a second-layer C, which may not be the measured centre, were 2.01 eV too high (62%). Against 46 measured levels of main-group defects in bulk crystals, placed in the middle of such stacks' channels, HSE06 gave a value for 43, and was 0.13 eV off on average (7% of the gap). That missed our marks, but beat predicting no change between like cases. Against 24 measured levels of transition metals placed likewise, HSE06 was 0.18 eV off on average (13% of the gap). That passed our check. Against 9 measured levels in insulators, which are less surely assigned, HSE06 gave a value for 7, and was 0.54 eV off on average (8% of the insulator's calculated gap), mostly too low. That missed our marks, but beat predicting no change between like cases. Against 36 measured valence offsets at insulators, HSE06 was 0.73 eV off on average (36% of their size), mostly too low. That missed our marks, but beat predicting no change between like cases. HSE06's isotropic hyperfine couplings were a median of 22% from 9 measured ones. That missed our marks, but beat predicting no change between like cases. A 4×4 k-mesh moved r²SCAN's formation energies of seven defects by up to 0.03 eV (about 1%) in a stack on Si that is 12 Å wide, and a Si vacancy's by 0.18 eV (about 5%) in one of 11 Å. The search for forms had one round unless the method says two, and it can miss a lower one, above all in a glass. After one round, a harder search put some charge over 0.1 eV lower in r²SCAN in 18 of 70 random defects, by 0.55 eV on average (19% of those formation energies) and up to 1.3. After two, a third round did so in 8 of 50 others, by 0.47 eV on average (23% of those formation energies) and up to 1.0. A state with fewer than two unpaired electrons had our DFT code's light search for lower electronic states, and its standard one lowered none of 180 such states. In 139 defects, VASP's r²SCAN levels on the same structures differed by 0.02 eV on average (0.8% of the first layer's HSE06 gap).", "notes": ["In charge −1 it lies 5.1 Å into the InAs from interface 1, the upper cation-terminated (001) face of InAs under HfO₂.", "At a level outside the gap of InAs, one of the two charges would in time give its carrier to those bands. It stays at the defect here, since this thin cell's gap is wider or its own atoms hold it."], "conventions": "Edges, levels and orbitals count from each functional's own valence edge of InAs, where that layer comes nearest to the defect. A formation energy has the Fermi level there, and exchanges atoms with H₂ molecules. Atoms keep their numbers in the clean stack. The near atoms' places count from the defect's centre, with z across the layers. Each is at its periodic image nearest that, so a bond may cross the cell's edge. An IAO charge is an atom's charge in our DFT code's intrinsic atomic orbitals. A distortion includes any shift of whole layers against each other, which so small a cell can exaggerate.", "band_edges_eV": {"HSE06": {"InAs": {"valence": 0.0, "conduction": 0.25}, "amorphous HfO₂": {"valence": -2.54, "conduction": 3.02}}, "HISS": {"InAs": {"valence": 0.0, "conduction": 0.55}, "amorphous HfO₂": {"valence": -3.03, "conduction": 3.32}}, "TASK": {"InAs": {"valence": 0.0, "conduction": 0.57}, "amorphous HfO₂": {"valence": -2.1, "conduction": 3.22}}, "r²SCAN": {"InAs": {"valence": 0.0, "conduction": -0.02}, "amorphous HfO₂": {"valence": -2.01, "conduction": 2.44}}}, "lowest held charges as the Fermi level rises through the gap of InAs": {"HSE06": ["+1"], "HISS": ["+1"], "TASK": ["+1"], "r²SCAN": ["+1"]}, "charge_transition_levels": [{"charges": "+1/0", "eV": {"HSE06": 1.18, "HISS": 1.41, "TASK": 1.17, "r²SCAN": 0.93}, "against InAs": {"over the conduction edge": ["HSE06", "HISS", "TASK", "r²SCAN"]}, "in_HSE06": {"both_charges_can_be_the_lowest": false, "mass_weighted_distortion_angstrom_root_u": 9.7, "note": "The two charges differ in their bonds, so the distortion and any relaxation energy include that rebonding, which may have a barrier.", "from the edges of InAs, eV": {"over_valence": 1.18, "under_conduction": -0.93}, "from the edges of amorphous HfO₂, eV": {"over_valence": 3.71, "under_conduction": 1.84}, "at the fixed atoms of charge 0": {"vertical_level_eV": 0.42, "relaxation_energy_eV": 0.76}, "eV in a cell of twice the area": 1.22}}, {"charges": "+1/−1", "eV": {"HSE06": 0.87, "HISS": 1.06, "TASK": 0.77, "r²SCAN": 0.64}, "against InAs": {"over the conduction edge": ["HSE06", "HISS", "TASK", "r²SCAN"]}, "in_HSE06": {"both_charges_can_be_the_lowest": true, "mass_weighted_distortion_angstrom_root_u": 12.6, "note": "The two charges differ in their bonds, so the distortion and any relaxation energy include that rebonding, which may have a barrier.", "from the edges of InAs, eV": {"over_valence": 0.87, "under_conduction": -0.63}, "from the edges of amorphous HfO₂, eV": {"over_valence": 3.41, "under_conduction": 2.14}, "eV in a cell of twice the area": 0.89}}, {"charges": "0/−1", "eV": {"HSE06": 0.57, "HISS": 0.71, "TASK": 0.37, "r²SCAN": 0.36}, "against InAs": {"over the conduction edge": ["HSE06", "HISS", "r²SCAN"], "in the gap": ["TASK"]}, "in_HSE06": {"both_charges_can_be_the_lowest": false, "mass_weighted_distortion_angstrom_root_u": 11.0, "note": "The two charges differ in their bonds, so the distortion and any relaxation energy include that rebonding, which may have a barrier.", "from the edges of InAs, eV": {"over_valence": 0.57, "under_conduction": -0.33}, "from the edges of amorphous HfO₂, eV": {"over_valence": 3.11, "under_conduction": 2.45}, "eV in a cell of twice the area": 0.55}}], "U = E(q+1) + E(q−1) − 2E(q), in eV, by q": {"0": {"HSE06": -0.61, "HISS": -0.7, "TASK": -0.8, "r²SCAN": -0.57}}, "charge_states": [{"charge": "+1", "formation_energy_eV": {"HSE06": 0.46, "HISS": 0.32, "r²SCAN": 0.65}, "in_HSE06": {"net_spin_moment_mu_B": 0, "atoms": [{"atom": "H228", "bonds_angstrom": {"As59": 1.536}, "iao_charge": -0.04}, {"atom": "In51", "bonds_angstrom": {"As48": 2.578, "As41": 2.586, "As62": 2.595}, "bond_angles_degrees": [116.9, 117.9, 118.4], "iao_charge": 0.36, "iao_charge_in_the_clean_stack": 0.26}, {"atom": "As59", "bonds_angstrom": {"H228": 1.536, "In68": 2.649, "In67": 2.673, "In52": 2.688}, "bond_angles_degrees": [96.9, 103.4, 107.9, 108.3, 118.0, 119.1], "iao_charge": -0.08, "iao_charge_in_the_clean_stack": -0.26}], "new_bonds_angstrom": {"As59–H228": 1.54}, "broken_bonds_angstrom": {"In51–As59": 3.68}, "largest_move_of_a_host_atom_angstrom": {"within 5 Å": 0.61, "beyond": 0.18}, "included_correction_for_periodic_images_eV": 0.05, "near_atoms_angstrom": {"H228": [-2.04, 0.68, 0.76], "As59": [-0.94, 1.51, 1.44], "As58": [1.79, -1.74, 1.17], "In52": [0.43, 2.81, -0.47], "In68": [0.35, -0.27, 2.91], "As44": [1.88, 1.2, -1.95], "As41": [-1.18, -1.89, -1.97], "In51": [-3.04, -0.6, -0.72], "In50": [0.33, -3.35, -0.35], "In55": [3.37, -0.29, -0.37], "In36": [0.31, -0.29, -3.47], "As73": [-1.26, -1.99, 4.18], "As60": [1.92, 4.26, 1.14], "As43": [-1.18, 4.25, -1.99], "As62": [-4.36, -1.82, 1.15], "As48": [-4.29, 1.26, -2.01], "In67": [-2.55, 2.91, 3.06]}}, "change of HSE06's formation energy in a cell of twice the area, eV": -0.02, "higher_forms_without_the_electronic_search": {"r²SCAN": [{"eV_higher": 0.04, "net_spin_moment_mu_B": 0, "new_bonds_angstrom": {"As59–H228": 1.53, "In68–H228": 2.14}, "broken_bonds_angstrom": {"As59–In68": 3.54}}, {"eV_higher": 0.21, "net_spin_moment_mu_B": 0, "new_bonds_angstrom": {"As59–H228": 1.52}, "broken_bonds_angstrom": {"As59–In67": 3.59}}, {"eV_higher": 0.36, "net_spin_moment_mu_B": 0, "new_bonds_angstrom": {"As41–H228": 1.53}, "broken_bonds_angstrom": {"In33–As41": 3.45}}]}}, {"charge": "0", "formation_energy_eV": {"HSE06": 1.64, "HISS": 1.73, "r²SCAN": 1.58}, "in_HSE06": {"net_spin_moment_mu_B": 1, "atoms": [{"atom": "H228", "bonds_angstrom": {"As59": 1.544}, "iao_charge": -0.01}, {"atom": "In67", "bonds_angstrom": {"As75": 2.749, "As80": 2.786, "As64": 2.794}, "bond_angles_degrees": [104.2, 110.9, 118.0], "iao_charge": 0.2, "iao_charge_in_the_clean_stack": 0.29}, {"atom": "As59", "bonds_angstrom": {"H228": 1.544, "In68": 2.67, "In51": 2.672, "In52": 2.679}, "bond_angles_degrees": [82.3, 82.7, 83.4, 117.4, 118.9, 119.1], "iao_charge": -0.16, "iao_charge_in_the_clean_stack": -0.26}], "new_bonds_angstrom": {"As59–H228": 1.54}, "broken_bonds_angstrom": {"As59–In67": 3.21}, "largest_move_of_a_host_atom_angstrom": {"within 5 Å": 0.57, "beyond": 0.13}, "hirshfeld_spins": {"In67": 0.3, "As75": 0.12, "As80": 0.08, "As59": 0.07}, "hyperfine_couplings_MHz": [{"atom": "In67", "isotope": "In-115", "isotropic": 4112.2, "principal_values": [4030.7, 4037.5, 4268.3]}, {"atom": "As64", "isotope": "As-75", "isotropic": 294.2, "principal_values": [274.6, 279.3, 328.8]}, {"atom": "As59", "isotope": "As-75", "isotropic": 303.8, "principal_values": [280.6, 312.7, 318.3]}, {"atom": "As75", "isotope": "As-75", "isotropic": 232.3, "principal_values": [186.6, 193.4, 316.9]}], "localised_orbitals": [{"eV": 0.5, "spin": "up", "filling": 1.0, "share_on_the_near_atoms": 0.46, "largest_shares": {"In67": 0.28, "As75": 0.11, "As80": 0.08, "As64": 0.07}}], "included_correction_for_periodic_images_eV": 0.0, "near_atoms_angstrom": {"H228": [0.0, 0.0, 0.0], "As59": [-0.89, 0.94, 0.84], "As58": [1.82, -1.76, 1.2], "In51": [-2.84, -0.34, -0.46], "In52": [0.43, 2.84, -0.5], "In68": [0.31, -0.27, 2.9], "As41": [-1.26, -1.86, -1.94], "As44": [1.91, 1.24, -1.98], "In50": [0.3, -3.3, -0.37], "In55": [3.35, -0.27, -0.37], "In36": [0.29, -0.31, -3.42], "In67": [-2.4, 2.78, 3.0], "As60": [1.9, 4.27, 1.14], "As73": [-1.29, -1.99, 4.2], "As62": [-4.35, -1.78, 1.14], "As48": [-4.28, 1.23, -1.97], "As43": [-1.18, 4.28, -2.0], "As64": [-4.03, 4.1, 1.14], "As80": [-4.15, 1.08, 4.35], "As75": [-0.95, 4.58, 4.48]}}, "change of HSE06's formation energy in a cell of twice the area, eV": 0.03, "higher_forms_without_the_electronic_search": {"r²SCAN": [{"eV_higher": 0.15, "net_spin_moment_mu_B": 1, "new_bonds_angstrom": {"As41–H228": 1.55}, "broken_bonds_angstrom": {"In33–As41": 3.16}}]}}, {"charge": "−1", "formation_energy_eV": {"HSE06": 2.21, "HISS": 2.44, "r²SCAN": 1.94}, "in_HSE06": {"net_spin_moment_mu_B": 0, "atoms": [{"atom": "H228", "bonds_angstrom": {"In65": 1.9}, "iao_charge": -0.24}], "new_bonds_angstrom": {"In65–H228": 1.9}, "largest_move_of_a_host_atom_angstrom": {"within 5 Å": 0.63, "beyond": 0.15}, "included_correction_for_periodic_images_eV": 0.05, "near_atoms_angstrom": {"As59": [-1.17, 1.29, 1.21], "H228": [-1.31, -1.92, 1.11], "In51": [-2.69, -0.33, -0.27], "As58": [1.81, -1.74, 1.18], "In52": [0.37, 2.73, -0.39], "In68": [0.27, -0.24, 2.79], "As41": [-1.24, -1.82, -1.93], "As44": [1.87, 1.21, -1.94], "In50": [0.25, -3.28, -0.31], "In55": [3.37, -0.29, -0.38], "In36": [0.3, -0.32, -3.44], "In65": [-2.41, -3.01, 2.21], "As48": [-4.2, 1.19, -1.9], "In67": [-2.52, 2.8, 2.91], "As60": [1.93, 4.23, 1.11], "As43": [-1.15, 4.22, -1.99], "As73": [-1.23, -1.91, 4.28], "As62": [-4.43, -1.74, 1.12]}}, "change of HSE06's formation energy in a cell of twice the area, eV": 0.01, "higher_forms_without_the_electronic_search": {"r²SCAN": [{"eV_higher": 0.04, "net_spin_moment_mu_B": 0, "new_bonds_angstrom": {"In68–H228": 1.86}, "broken_bonds_angstrom": {"In68–As73": 3.24}}, {"eV_higher": 0.14, "net_spin_moment_mu_B": 0, "new_bonds_angstrom": {"In52–H228": 2.02, "In55–H228": 2.09}}, {"eV_higher": 0.41, "net_spin_moment_mu_B": 0, "new_bonds_angstrom": {"As59–H228": 1.55}, "broken_bonds_angstrom": {"As59–In67": 3.12}}]}}], "agreement_of_the_functionals": {"formation_energies_of_one_sign": "3 of 3"}, "run_times": ["r²SCAN relaxation in our DFT code, 15 runs (227 to 228 atoms): 196 to 1,276 s each on 16 vCPUs (AMD EPYC, AMD EPYC 9755, Intel Xeon, Intel Xeon 6975P-C).", "search of the defect's forms with the learned potential PET-MAD, 2 runs (228 atoms): 261 to 362 s each on 16 vCPUs (AMD EPYC, Intel Xeon).", "r²SCAN single point with a search for lower states in our DFT code, 4 runs (227 to 228 atoms): 218 to 933 s each on 32 vCPUs (AMD EPYC, Intel Xeon).", "r²SCAN rough single points on the proposed forms in our DFT code, 8 runs (228 atoms): 211 to 939 s each on 16 vCPUs (AMD EPYC, AMD EPYC 9755, Intel Xeon, Intel Xeon 6975P-C, Intel Xeon Platinum 8488C).", "r²SCAN relaxation in our DFT code, 7 runs (228 atoms): 193 to 498 s each on 32 vCPUs (AMD EPYC, AMD EPYC 9755, Intel Xeon).", "relaxations with a learned potential, and not DFT, 6 runs (228 atoms): 7 to 13 s each on one shared H100.", "HSE06 relaxation in our DFT code (227 atoms): 31 s on one H200.", "HSE06 single point with a search for lower states in our DFT code (227 atoms): 84 s on one H200.", "HSE06 relaxation in our DFT code, 6 runs (228 atoms): 556 to 4,855 s each on 32 vCPUs (AMD EPYC, Intel Xeon).", "HSE06 single point with a search for lower states in our DFT code, 4 runs (228 atoms): 86 to 94 s each on one H100.", "HISS single point with a search for lower states in our DFT code, 3 runs (228 atoms): 97 to 110 s each on one H100.", "HISS single point with a search for lower states in our DFT code (227 atoms): 124 s on one H200.", "TASK single point with a search for lower states in our DFT code, 3 runs (228 atoms): 23 to 29 s each on one H100.", "TASK single point with a search for lower states in our DFT code (227 atoms): 225 s on 32 vCPUs (AMD EPYC).", "HSE06 relaxation in our DFT code (454 atoms): 1,822 s on 60 vCPUs (AMD EPYC).", "HSE06 relaxation in our DFT code, 3 runs (455 atoms): 76 to 179 s each on one H100."]}